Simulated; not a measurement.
{"formula": "La5RhZn2", "space_group": "Pbam", "property": "Bader charges", "method": {"name": "r²SCAN, with Bader's analysis of the density", "program": "our DFT code", "known_error": "In our tests on over 100 crystals, our DFT code's and VASP's mean charges of an element differed by 0.01 e in the median, and by about 0.3 e at most, in perchlorates, where our DFT code's match a calculation with all the electrons."}, "notes": ["Sites are numbered by element in the order of the structure's list, and are given only where an element's atoms differ by 0.05 e or more.", "A Bader charge is not an oxidation state: in a salt it's usually smaller, and in an alloy it also counts how the atoms share the space.", "Our own script averages the atoms' charges, and gives any maximum of the density on a bond between two like atoms of a non-metal or metalloid to those atoms.", "Electrons between the atoms, as in an electride, count as an atom's unless the density has a maximum there."], "structure": {"cell": {"a": 8.073, "b": 11.692, "c": 4.995}, "sites": [["La", "2a", 0, 0, 0], ["La", "4g", 0.1508, 0.2993, 0], ["La", "4h", 0.1758, 0.5911, 0.5], ["Rh", "2c", 0, 0.5, 0], ["Zn", "4h", 0.0659, 0.8486, 0.5]], "relaxed_in": "r²SCAN", "starting_structure": "a calculated one from the Alexandria database"}, "values": {"mean_charges_e": {"La": 1.01, "Rh": -2.04, "Zn": -1.5}, "charges_of_unlike_sites_e": {"La1": 0.87, "La2": 1.02, "La3": 1.06}, "mean_basin_volumes_Å3": {"La": 27.6, "Rh": 33.2, "Zn": 32.2}}, "ground_state": {"method": "r²SCAN", "program": "our DFT code", "energy_above_hull_meV_per_atom": 29, "magnetic_order": "none"}, "run_times": {"this_property": ["Our DFT code, r²SCAN single point with Bader charges (16 atoms, 180 k-points): 15 s on 16 vCPUs (AMD EPYC)."]}}